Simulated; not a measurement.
{"formula": "NaTeF5", "space_group": "Pnma", "property": "band gap under pressure", "method": {"name": "r²SCAN, from cells of slightly less and more volume with the shape and atoms relaxed, at 0 K", "program": "dft", "known_error": "In our tests of r²SCAN on nine mostly stiff crystals without moments, the gap's dE/d ln V was on average 1.0 eV from the measured one and its dE/dP 7 meV per GPa, though a soft crystal's error per GPa can be many times that."}, "notes": ["The slopes leave out spin–orbit coupling, which can change them.", "The remaining notes are on the crystal's structure and ground state.", "The gap of a halide in r²SCAN is typically 25 to 35% too narrow, by our tests.", "With spin–orbit coupling a gap in r²SCAN is usually too narrow, so it needn't be nearer the real one than the gap without."], "caution": "Some of these results are doubtful; see the notes after them.", "values": {"gap_slope_with_pressure_meV_per_GPa": -38.8, "gap_slope_with_log_volume_eV": 0.89, "least_direct_gap_slope_with_log_volume_eV": 0.89, "hydrostatic_bulk_modulus_GPa": 23.0}, "structure": {"cell": {"a": 10.177, "b": 5.88, "c": 7.123}, "sites": [["Na", "4c", 0.0022, 0.25, 0.1802], ["Te", "4c", 0.2355, 0.25, 0.6502], ["F", "4c", 0.1928, 0.25, 0.39], ["F", "8d", 0.0991, 0.0167, 0.645], ["F", "8d", 0.1351, 0.5236, 0.0486]], "relaxed_in": "r²SCAN", "starting_structure": "a measured one from the Crystallography Open Database"}, "ground_state": {"method": "r²SCAN", "program": "dft", "energy_above_hull_meV_per_atom": 0, "band_gap_eV": 5.96, "band_gap_with_spin_orbit_eV": 5.84, "magnetic_order": "none"}, "notes_on_the_results": {"notes": ["With 2% less and more volume (steps of 0.02 in ln V), and the shape and atoms relaxed, the pressure changes by +0.49 and −0.43 GPa, which is a bulk modulus of 23.0 GPa. Each 1% of volume changes a by 0.07%, b by 0.28% and c by 0.65%.", "The r²SCAN gap changes by −18 meV when squeezed and by +18 meV when stretched, so dE/d ln V is 0.89 eV and dE/dP is −38.8 meV per GPa.", "The gap stays direct, so the least direct gap has nearly the same slope.", "Its elastic constants didn't settle whether the structure is mechanically stable, and these results are for it with its symmetry kept.", "A slope of under 1 eV in the volume is within the method's error, so even its sign is unsure."]}, "run_times": {"this_property": ["r²SCAN relaxation in a fixed cell, 6 runs (28 atoms, 90 k-points): from 12 s (2 steps) to 36 s (6 steps) on 16 vCPUs (AMD EPYC), summing to 2.5 min.", "r²SCAN single point with band energies, 3 runs (28 atoms, 24 k-points, bands at 28 k-points): 10 to 12 s each on 16 vCPUs (AMD EPYC), summing to 33 s.", "Together these used 48 vCPU-minutes."]}}